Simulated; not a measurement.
{"conductor": "CoSi (B20)", "space_group": "P2_13 (198)", "shape": "a free-standing (110) film with both faces ending in Si that, as cut, lies 0.58 Å above the next layer, of Co and Si", "atoms_in_the_bare_cut's_repeat": "Co8Si8", "cover_on_the_upper_face": "H", "nominal_thickness_nm_at_r²SCAN's_lattice": 0.62, "series": ["The (110) films of CoSi (B20) with both faces ending in Si that, as cut, lies 0.58 Å above the next layer, of Co and Si, with H on the upper face", "Covers on the 0.62 nm (110) film of CoSi (B20) with both faces ending in Si that, as cut, lies 0.58 Å above the next layer, of Co and Si"], "about": "The ballistic conductance counts the channels that are open along the current, with the atoms at rest. It's the most that this perfect periodic structure could pass, with ideal contacts, and isn't a resistivity: a real line conducts far less once it's longer than a mean free path, and roughness can scatter its surface's states most.", "method": "Plane-wave PAW DFT in VASP, in r²SCAN, PBEsol and RPBE, at 450 eV, with the datasets H, Si and Co, about 13 Å of vacuum and no dipole correction. The structure is r²SCAN's, and in PBEsol and RPBE it's scaled evenly to that method's own bulk volume, without being relaxed again. The self-consistent run, which gives the work function, has a Gaussian smearing of 0.06 eV, and k-points that span 60 Å or more. In its fixed potential we took the bands and their slopes at 841 k-points in r²SCAN, on a mesh that is 2 times as fine near the Fermi level. Our own script then continued each level linearly across its cell of that mesh, found the chemical potential at 300 K, and averaged the number of open channels over the electrons' energies. The bulk's values are calculated likewise, along the same direction. The nominal thickness is that of a layer that holds the conductor's atoms at the bulk's mean volume for an atom. The adsorption energy is over the bare film and half of a molecule of H2, at 0 K and with no zero-point energy, so a negative one binds. 1 fΩ m² is 10⁻¹⁵ Ω m², and one quantum is 77.5 µS.", "structure_found_by": "It's a flat cut through the crystal. It keeps r²SCAN's bulk lattice along its plane, in the shortest repeat. PBEsol relaxed all its atoms, both as cut and from a shaken start with no symmetry. The shaken one ended no lower, to within 6 meV, so r²SCAN then relaxed the other. Longer repeats and other packings weren't searched, so it needn't be the lowest form, and a real film might reconstruct or break up. One H atom in each repeat was then set on the upper face at 6 places in turn, and the whole film was shaken and relaxed in PBEsol. Those ended up to 0.21 eV apart, and r²SCAN relaxed the lowest, in any symmetry that it nearly had and that cost it no energy. It did the same for the next that was over 0.02 eV higher, and this is the lower of the two. Other coverages, other orders and starts beneath the face weren't tried. The cover has one atom in each repeat of the bare film, or 3.7 per nm². It's perfectly ordered, so it changes the bands but scatters nothing. Its atoms lie 4.4 Å apart, in rows that are 6.2 Å apart and run at 0° to [001] and 90° to [1-10]. r²SCAN's relaxation has 0.1 eV of smearing, and k-points that span 40 Å or more. With those it also tried a start with parallel moments and one with mixed signs. The cell is 0.204 eV lower with moments, so it was relaxed again with them, and the other methods start from those. Each method's final run also started from larger moments, whose state is taken, with no further relaxation, if it's over 3 meV lower. Another magnetic order may be lower still. The bare film, with which it's compared, is magnetic.", "tests": "Our sums gave free electrons' exact conductance within 1% in one, two and three dimensions, but they can miscount at a node or a small gap, usually upwards, unless the mesh there is very fine. Several metals' bulk conductances are within about 1% of those that a second code, our DFT code, gave by another method, and CoSi's and CuAl2's within 3%. A finer mesh moved most tested bulks' by at most about 1%. In seven films, of Cu, Ru, Mo, NiAl, MoP, CoSi and NbAs, a cutoff of 600 eV, 5 Å more vacuum, denser k-points or a finer mesh for the bands moved r²SCAN's conductance by at most 1.1%, its excess energy by 0.4% and its work function by 0.03 eV (0.7%). ", "lab_check": "The conductance hasn't been checked against measurements. The work functions missed our check, on 24 clean faces of ten elements, in films of 1.5 nm or more, against Derry, Kern and Worth's recommended values (as arXiv:1902.07811 quotes them). On average r²SCAN's were 0.28 eV (5.9%) off, PBEsol's 0.20 eV (4.2%) and RPBE's 0.41 eV (8.7%), mostly too low, where our mark was 5%. Their changes between faces were 38 to 43% off, against a mark of 35%, though about 89% had the right sign.", "doubts": ["Some of these results are doubtful; see the notes after them."], "results": {"r²SCAN": {"ballistic_conductance_along": {"[001]": {"in_quanta_of_2e2_over_h_per_nm_of_width": 1.38, "per_area_of_the_cross_section_per_fOhm_m2": 0.173, "the_bulk's_per_fOhm_m2": 0.0657, "over_the_bulk's": 2.63, "over_the_bare_film's": 0.784, "quanta_with_the_chemical_potential_shifted_by_eV": {"-0.2": 2.21, "-0.1": 1.58, "+0.1": 1.5, "+0.2": 1.98}, "percent_in_the_up_spin": 100, "conductivity_over_the_bulk's_if_all_states_had_one_lifetime": 4.75}, "[1-10]": {"in_quanta_of_2e2_over_h_per_nm_of_width": 1.16, "per_area_of_the_cross_section_per_fOhm_m2": 0.146, "the_bulk's_per_fOhm_m2": 0.0659, "over_the_bulk's": 2.21, "over_the_bare_film's": 0.901, "quanta_with_the_chemical_potential_shifted_by_eV": {"-0.2": 2.13, "-0.1": 1.47, "+0.1": 1.06, "+0.2": 1.48}, "percent_in_the_up_spin": 100, "conductivity_over_the_bulk's_if_all_states_had_one_lifetime": 3.54}}, "density_of_states_at_the_chemical_potential_per_eV_and_atom_of_the_conductor": 0.14, "the_bulk's_density_of_states": 0.141, "mean_of_the_two_faces'_work_functions_eV": 5.02, "adsorption_energy_eV_per_atom": -0.18, "moments_in_the_atoms'_spheres_muB": {"least": -0.03, "most": 1.05, "sum": 3.4}}, "PBEsol": {"lengths_scaled_by": 1.0007, "ballistic_conductance_along": {"[001]": {"in_quanta_of_2e2_over_h_per_nm_of_width": 2.97, "per_area_of_the_cross_section_per_fOhm_m2": 0.371, "the_bulk's_per_fOhm_m2": 0.0757, "over_the_bulk's": 4.91, "over_the_bare_film's": 0.772, "quanta_with_the_chemical_potential_shifted_by_eV": {"-0.2": 2.1, "-0.1": 2.76, "+0.1": 2.9, "+0.2": 2.89}, "percent_in_the_up_spin": 51, "conductivity_over_the_bulk's_if_all_states_had_one_lifetime": 4.65}, "[1-10]": {"in_quanta_of_2e2_over_h_per_nm_of_width": 3.1, "per_area_of_the_cross_section_per_fOhm_m2": 0.387, "the_bulk's_per_fOhm_m2": 0.0761, "over_the_bulk's": 5.09, "over_the_bare_film's": 0.984, "quanta_with_the_chemical_potential_shifted_by_eV": {"-0.2": 1.34, "-0.1": 2.43, "+0.1": 3.31, "+0.2": 2.89}, "percent_in_the_up_spin": 62, "conductivity_over_the_bulk's_if_all_states_had_one_lifetime": 5.26}}, "density_of_states_at_the_chemical_potential_per_eV_and_atom_of_the_conductor": 0.637, "the_bulk's_density_of_states": 0.159, "mean_of_the_two_faces'_work_functions_eV": 4.97, "adsorption_energy_eV_per_atom": -0.52, "moments_in_the_atoms'_spheres_muB": {"least": 0.0, "most": 0.37, "sum": 0.89}}, "RPBE": {"lengths_scaled_by": 1.0161, "ballistic_conductance_along": {"[001]": {"in_quanta_of_2e2_over_h_per_nm_of_width": 2.43, "per_area_of_the_cross_section_per_fOhm_m2": 0.3, "the_bulk's_per_fOhm_m2": 0.0754, "over_the_bulk's": 3.97, "over_the_bare_film's": 0.84, "quanta_with_the_chemical_potential_shifted_by_eV": {"-0.2": 2.82, "-0.1": 2.08, "+0.1": 2.9, "+0.2": 2.83}, "percent_in_the_up_spin": 59, "conductivity_over_the_bulk's_if_all_states_had_one_lifetime": 4.34}, "[1-10]": {"in_quanta_of_2e2_over_h_per_nm_of_width": 2.0, "per_area_of_the_cross_section_per_fOhm_m2": 0.246, "the_bulk's_per_fOhm_m2": 0.0755, "over_the_bulk's": 3.26, "over_the_bare_film's": 0.722, "quanta_with_the_chemical_potential_shifted_by_eV": {"-0.2": 2.38, "-0.1": 2.3, "+0.1": 2.67, "+0.2": 2.77}, "percent_in_the_up_spin": 77, "conductivity_over_the_bulk's_if_all_states_had_one_lifetime": 3.56}}, "density_of_states_at_the_chemical_potential_per_eV_and_atom_of_the_conductor": 0.52, "the_bulk's_density_of_states": 0.172, "mean_of_the_two_faces'_work_functions_eV": 4.83, "adsorption_energy_eV_per_atom": -0.12, "moments_in_the_atoms'_spheres_muB": {"least": -0.01, "most": 0.57, "sum": 1.71}}, "PBEsol+SOC": {"no_result": "It's magnetic in PBEsol, and we added spin–orbit coupling only where there are no moments."}}, "agreement_on_the_conductance_per_area": {"[001]": {"range_across_methods_as_percent_of_their_mean": 71, "it_is": "above the bulk's in every method"}, "[1-10]": {"range_across_methods_as_percent_of_their_mean": 93, "it_is": "above the bulk's in every method"}}, "inside_the_film": {"about": "In r²SCAN. The shares of the conductance along [001] weigh each state by its projections on the atoms' spheres, which favour d orbitals.", "layers": 12, "spacings_of_the_top_layers_in_the_bulk_and_here_A": [[0.58, 0.587], [0.647, 0.585], [0.256, 0.235]], "the_cover": {"atoms_per_nm2": 3.7, "height_over_the_conductor's_highest_atom_A": 0.13, "bonds_within_1.25_times_its_shortest_A": {"Co": [1.63, 1.67]}, "percent_of_the_conductance": 0.2}, "percent_of_the_conductance_by_layer_from_the_top": [["Si", 3.4], ["CoSi", 15.2], ["Co", 9.7], ["Co", 11.2], ["CoSi", 8.1], ["Si", 1.1], ["Si", 0.9], ["CoSi", 10.9], ["Co", 11.0], ["Co", 6.6], ["CoSi", 18.4], ["Si", 3.4]]}, "structure_in_r²SCAN": {"repeat_A": [[4.3833, 0.0, 0.0], [0.0, 6.199, 0.0]], "currents'_directions": {"[001]": [1.0, 0.0, 0.0], "[1-10]": [0.0, 1.0, 0.0]}, "atoms_A": [["Si", 5.878, 4.493, 7.506], ["Si", 4.972, 2.079, 8.051], ["Co", 3.707, 3.938, 8.107], ["Co", 7.141, 1.605, 8.687], ["Co", 4.993, -0.031, 8.895], ["Si", 7.222, 5.621, 9.438], ["Co", 5.892, 3.747, 9.67], ["Si", 3.654, 3.125, 10.198], ["Si", 5.822, 1.52, 10.516], ["Si", 5.026, 5.193, 11.266], ["Co", 3.687, 0.861, 11.043], ["Co", 7.161, 4.668, 11.809], ["Co", 4.939, 3.001, 12.044], ["Si", 7.183, 2.566, 12.614], ["Co", 5.901, 0.71, 12.643], ["Si", 3.678, 0.003, 13.216], ["H", 0.74, 1.962, 13.342]], "their_moments_muB": [-0.02, -0.02, 0.5, 1.05, 0.38, -0.03, 0.22, -0.02, -0.02, -0.01, 0.49, 0.15, 0.45, -0.01, 0.33, -0.02, -0.01]}, "notes_on_the_results": {"doubts": ["It has moments in r²SCAN, unlike the bulk in these runs. r²SCAN tends to overestimate a metal's moments, so they may be too large or spurious.", "The methods differ by over half on the largest moment, which is part of their spread."]}, "run_times": ["r²SCAN relaxation of a bulk crystal, in VASP, 2 runs (8 atoms): 38 to 70 s each on 16 vCPUs (AMD EPYC).", "r²SCAN bands of a bulk crystal, in VASP (8 atoms): 986 s on 32 vCPUs (Intel Xeon).", "PBEsol relaxation of a bulk crystal, in VASP, 2 runs (8 atoms): 15 to 37 s each on 16 vCPUs (AMD EPYC).", "PBEsol bands of a bulk crystal, in VASP (8 atoms): 560 s on 32 vCPUs (AMD EPYC).", "RPBE relaxation of a bulk crystal, in VASP, 2 runs (8 atoms): 25 to 71 s each on 16 vCPUs (AMD EPYC).", "RPBE bands of a bulk crystal, in VASP (8 atoms): 476 s on 32 vCPUs (Intel Xeon).", "PBEsol bands with spin–orbit coupling of a bulk crystal, in VASP (8 atoms): 2,521 s on 32 vCPUs (AMD EPYC).", "PBEsol relaxation of a film, in VASP, 10 runs (16 to 17 atoms): 155 to 2,287 s each on 16 vCPUs (AMD EPYC, Intel Xeon).", "r²SCAN relaxation of a film, in VASP, 6 runs (16 to 17 atoms): 503 to 2,803 s each on 16 vCPUs (AMD EPYC, Intel Xeon).", "r²SCAN single point of a film, in VASP, 9 runs (16 to 17 atoms): 932 to 3,641 s each on 16 vCPUs (AMD EPYC, Intel Xeon).", "r²SCAN relaxation of a film, in VASP, which ended unfinished, 3 runs (16 to 17 atoms): 2,053 to 4,919 s each on 16 vCPUs (AMD EPYC).", "r²SCAN bands of a film, in VASP, 2 runs (16 to 17 atoms): 22,784 to 23,948 s each on 16 vCPUs (AMD EPYC, Intel Xeon).", "r²SCAN single point of a bulk crystal, in VASP (8 atoms): 328 s on 16 vCPUs (AMD EPYC).", "PBEsol bands of a film, in VASP, 2 runs (16 to 17 atoms): 1,638 to 5,308 s each on 16 vCPUs (AMD EPYC).", "PBEsol single point of a film, in VASP, 3 runs (16 to 17 atoms): 517 to 1,323 s each on 16 vCPUs (AMD EPYC).", "PBEsol single point of a bulk crystal, in VASP (8 atoms): 201 s on 16 vCPUs (AMD EPYC).", "RPBE bands of a film, in VASP, 2 runs (16 to 17 atoms): 1,566 to 7,133 s each on 16 vCPUs (AMD EPYC, Intel Xeon).", "RPBE single point of a film, in VASP, 3 runs (16 to 17 atoms): 395 to 1,668 s each on 16 vCPUs (AMD EPYC, Intel Xeon).", "RPBE single point of a bulk crystal, in VASP (8 atoms): 239 s on 16 vCPUs (AMD EPYC).", "PBEsol relaxation of a film, in VASP, which ended unfinished (17 atoms): 2,814 s on 16 vCPUs (AMD EPYC).", "r²SCAN relaxation of a molecule, in VASP, 2 runs (2 atoms): 26 to 31 s each on 16 vCPUs (AMD EPYC).", "r²SCAN single point of a molecule, in VASP (2 atoms): 12 s on 16 vCPUs (AMD EPYC).", "PBEsol relaxation of a molecule, in VASP, 2 runs (2 atoms): 6 to 11 s each on 16 vCPUs (AMD EPYC, Intel Xeon).", "PBEsol single point of a molecule, in VASP (2 atoms): 7 s on 16 vCPUs (AMD EPYC).", "RPBE relaxation of a molecule, in VASP, 2 runs (2 atoms): 6 to 25 s each on 16 vCPUs (AMD EPYC).", "RPBE single point of a molecule, in VASP (2 atoms): 8 s on 16 vCPUs (AMD EPYC)."]}